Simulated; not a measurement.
{"formula": "BeBr2", "space_group": "Ibam", "property": "Seebeck coefficient against doping and temperature", "of": {"carriers": "electrons"}, "method": {"name": "Boltzmann equation at a constant relaxation time, on r²SCAN's bands with spin–orbit coupling and without rVV10", "program": "The DFT code and BoltzTraP2 26.3.1", "known_error": "In our only tests with gaps over 1 eV in r²SCAN, on three oxides and TiCoSb, whose gaps reach 2.2 eV, it fell short of all 14 measured coefficients, typically by a third."}, "notes": ["BoltzTraP2 interpolated the bands from 183 k-points that symmetry leaves distinct, and misses further points near the edges by about 1 meV.", "Each mass is that of one parabolic band with as many electrons and the same conductivity or Seebeck coefficient.", "The values without an axis are for grains of all orientations side by side.", "While one sign of carrier conducts, the coefficient depends on how the relaxation time changes with energy, and not on its length. The second set of values has scattering in proportion to the density of states, which in doped crystals missed measurements by more, nearly always falling short, and sometimes had the wrong sign.", "Doping only moves the Fermi level in the static crystal's bands, which is crude at 10²¹ per cm³. Phonon drag and polarons are left out, and whether the crystal can be so doped or so heated isn't calculated.", "The remaining notes are on the crystal's structure and ground state.", "The gap of a halide in r²SCAN+rVV10 is typically 25 to 35% too narrow, by our tests."], "caution": "Some of these results are doubtful; see the notes after them.", "values": {"net_doping_per_cm3": [1e+18, 1e+19, 1e+20, 1e+21], "seebeck_coefficient_microvolt_per_K": {"300 K": [-418, -227, -87, -48], "600 K": [-533, -339, -175, -87], "900 K": [-622, -426, -247, -118]}, "seebeck_coefficient_with_scattering_by_density_of_states_microvolt_per_K": {"300 K": [-366, -180, -40, -22], "600 K": [-454, -259, -86, -26], "900 K": [-513, -316, -134, -37]}, "seebeck_coefficient_by_axis_microvolt_per_K": {"a": {"300 K": [-418, -227, -86, -47], "600 K": [-531, -336, -172, -87], "900 K": [-620, -424, -246, -122]}, "b": {"300 K": [-419, -228, -89, -52], "600 K": [-539, -344, -184, -87], "900 K": [-629, -433, -253, -111]}, "c": {"300 K": [-418, -227, -86, -44], "600 K": [-530, -336, -171, -86], "900 K": [-617, -421, -242, -121]}}, "conductivity_over_relaxation_time_1e18_per_ohm_m_s": {"300 K": [0.051, 0.51, 4.9, 42], "600 K": [0.049, 0.49, 4.8, 41], "900 K": [0.047, 0.47, 4.6, 40]}, "conductivity_over_relaxation_time_by_axis_1e18_per_ohm_m_s": {"a": {"300 K": [0.051, 0.51, 5.0, 41], "600 K": [0.05, 0.49, 4.8, 40], "900 K": [0.047, 0.46, 4.5, 39]}, "b": {"300 K": [0.044, 0.43, 4.3, 43], "600 K": [0.043, 0.43, 4.3, 42], "900 K": [0.043, 0.43, 4.2, 39]}, "c": {"300 K": [0.057, 0.57, 5.6, 42], "600 K": [0.055, 0.55, 5.4, 42], "900 K": [0.052, 0.52, 5.0, 41]}}, "fermi_level_above_the_conduction_band_bottom_eV": {"300 K": [-0.06, 0.01, 0.13, 0.37], "600 K": [-0.18, -0.06, 0.1, 0.36], "900 K": [-0.33, -0.15, 0.05, 0.34]}, "conductivity_mass_in_electron_masses": {"300 K": [0.56, 0.56, 0.57, 0.67], "600 K": [0.57, 0.57, 0.58, 0.68], "900 K": [0.6, 0.6, 0.62, 0.71]}, "seebeck_mass_in_electron_masses": {"300 K": [0.56, 0.56, 0.66, 1.6], "600 K": [0.68, 0.69, 0.83, 1.5], "900 K": [0.9, 0.91, 1.0, 1.5]}, "highest_power_factor_over_relaxation_time_1e10_W_per_m_K2_s": {"300 K": 9.6, "600 K": 31, "900 K": 55}, "doping_at_that_power_factor_per_cm3": {"300 K": 9e+20, "600 K": 1e+21, "900 K": 1e+21}, "seebeck_coefficient_at_that_power_factor_microvolt_per_K": {"300 K": -49, "600 K": -89, "900 K": -118}, "with_a_coefficient_of_at_least_100_microvolt_per_K": {"highest_power_factor_over_relaxation_time_1e10_W_per_m_K2_s": {"300 K": 3.5, "600 K": 31}, "doping_at_that_power_factor_per_cm3": {"300 K": 7e+19, "600 K": 7e+20}, "seebeck_coefficient_at_that_power_factor_microvolt_per_K": {"300 K": -101, "600 K": -100}}, "gap_of_these_bands_eV": 5.9}, "structure": {"cell": {"a": 5.492, "b": 10.362, "c": 5.52}, "sites": [["Be", "4a", 0, 0, 0.25], ["Br", "8j", 0.2185, 0.1162, 0]], "relaxed_in": "r²SCAN+rVV10", "starting_structure": "a measured one from the Crystallography Open Database"}, "ground_state": {"method": "r²SCAN+rVV10", "program": "dft", "energy_above_hull_meV_per_atom": 0, "magnetic_order": "none"}, "notes_on_the_results": {"notes": ["The bands have a gap of 5.90 eV, against a gap of 5.91 eV without spin–orbit coupling.", "Within 0.3 eV of their bottom, the conduction bands have minima at Γ (one valley), at Γ (one valley, 0.14 eV higher), at the zone-boundary point k = (0, 1, 0) (one valley, 0.22 eV higher) and at a point near k = (0, 0.99, 0.24) (2 valleys, 0.29 eV higher). Here k is in the reciprocal axes of the conventional cell. Valleys with a barrier of under 15 meV between them count as one.", "The highest power factor is sought among the dopings of 10¹⁷ to 10²¹ per cm³ that give the coefficient the carriers' own sign, and leave the Fermi level within 0.5 eV of the gap. At 900 K it is still rising at one of those limits. At 300 and 600 K its coefficient is under 100 μV/K in size, so the carriers' own conduction of heat would leave a poor thermoelectric.", "The remaining notes are on the crystal's structure and ground state.", "Learned potentials relaxed some other structures of this formula and put them higher, and DFT didn't calculate them, so one may still be lower."]}, "run_times": {"this_property": ["r²SCAN single point, 2 runs (6 atoms): 5 s (72 k-points) and 6 s (245 k-points) on 4 vCPUs (AMD EPYC).", "r²SCAN single point with band energies, 2 runs (6 atoms, 72 k-points): 5 s (bands at 12 k-points) and 7 s (bands at 81 k-points) on 4 vCPUs (AMD EPYC).", "r²SCAN+SOC single point with band energies, 3 runs (6 atoms, 72 k-points): from 7 s (bands at 48 k-points) to 12 s (bands at 140 k-points) on 16 vCPUs (AMD EPYC), summing to 27 s.", "BoltzTraP2, band interpolation and Boltzmann transport (6 atoms, 9 bands, 183 irreducible k-points): 5 s on 4 vCPUs (AMD EPYC).", "BoltzTraP2, band interpolation and search for valleys (6 atoms, 9 bands, 183 irreducible k-points): 3 s on 4 vCPUs (AMD EPYC).", "Together these used 9.3 vCPU-minutes."]}}